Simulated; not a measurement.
{"formula": "UAu2Sn", "space_group": "I4/mmm", "property": "magnetic ground state among collinear orders", "method": {"name": "r²SCAN", "program": "dft", "known_error": "On compounds of Ce, Yb and the actinides in our tests, it told rightly whether a magnet has a net moment or is an antiferromagnet in 29 of 41, and gave moments to 30 of 43 that have no magnetic order."}, "notes": ["The moments are spins alone, and a site's is that within a sphere whose radius is about 0.4 of its atom's shortest bond.", "The values with spin–orbit coupling rest on a further run, with no atom moved and the spins started along c. All the others leave it out.", "A partly filled 5f shell has several states in r²SCAN, and a calculation can end in one that is up to 0.1 eV per atom above the lowest, with another gap and another ranking of the magnetic orders. In our tests, r²SCAN's volumes for metals with moments on uranium ran from 4% too small to 7% too large. An order of the 5f electrons can distort a crystal far more here than it really does: in our tests it strained a cubic one by 3.5%.", "The moments on uranium are the spins alone, without the orbital moment, which opposes the spin and is usually as large or larger. The real moments on uranium, and their order, may be quite different, and in many such metals they vanish.", "The fillings of the 5f orbitals in these states weren't compared, so some of the difference between them may not be a coupling of the spins.", "DFT can miss strong correlation in the 5f bands of uranium, so the real states at the Fermi level may be quite different.", "r²SCAN can give a metal moments that are too large, or that the real one lacks, and can choose the wrong order."], "caution": "Some of these results are doubtful; see the notes after them.", "values": {"magnetic_order": "antiferromagnetic", "kind_of_order_is_decided_in_this_method": true, "net_moment_μB_per_formula_unit": 0.0, "site_moments_μB": {"U": [2.48, -2.48]}, "with_spin_orbit": {"sizes_of_spin_moments_μB": {"U": 2.31}}, "without_it_on_the_same_k_points": {"sizes_of_spin_moments_μB": {"U": 2.48}}, "list_of_orders_from_another_structure_or_filling": [{"order": "the ground state's order (spins opposed in 2/3 of the U–U pairs at 5.00 Å and 1/3 at 7.08 Å)", "energy_meV_per_magnetic_atom": -287}, {"order": "spins opposed in 2/3 of the U–U pairs at 5.00 Å and none at 7.08 Å", "energy_meV_per_magnetic_atom": -278}, {"order": "spins opposed in half of the U–U pairs at 5.00 Å and all at 7.08 Å", "energy_meV_per_magnetic_atom": -272}, {"order": "parallel spins", "energy_meV_per_magnetic_atom": 0}]}, "structure": {"cell": {"a": 4.896, "c": 7.413}, "sites": [["U", "2a", 0, 0, 0], ["Au", "4d", 0, 0.5, 0.25], ["Sn", "2b", 0, 0, 0.5]], "relaxed_in": "r²SCAN", "starting_structure": "a measured one from the Crystallography Open Database"}, "ground_state": {"method": "r²SCAN", "program": "dft", "energy_above_hull_meV_per_atom": 0}, "notes_on_the_results": {"notes": ["By their coarse meshes of k-points, the list's energies can be several meV off.", "Its volume ends 5% larger than in the measured structure from which it began, which is beyond the usual error.", "The crystal's relaxation began in space group Fm-3m with 4 atoms in the primitive cell, and didn't keep that symmetry.", "Spins are opposed in all of the U–U pairs at 4.90 Å and in half at 5.07 Å. The spins form (111) layers 1.6 Å apart, two up and two down. In the usual cubic axes of the undistorted crystal, they are (210) layers.", "This is the lowest state found from five collinear starts. The list's distances and energies, per U, are from rougher runs with fewer k-points, on the structure to which parallel spins first relaxed. With the two compared states relaxed and with the full k-points, this state lies 42 meV per U below parallel spins. The list leaves out the state without moments, which lies at +904.", "Parallel spins gain 259 meV per U by a distortion that changes the crystal's symmetry, to which an opposed order led, and the comparison allows for that. Much of that gain may come from another filling of the f orbitals, and not from the atoms' moves.", "The list is from before parallel spins gained 259 meV per U, so its differences hold much of that gain, and aren't couplings of the spins."]}}